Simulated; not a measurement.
{"material": "amorphous SiO₂/largely crystalline HfO₂ with an oxide layer of 75% Sm and 25% Ti", "family": "dipole layers between amorphous silica and largely crystalline hafnia", "design": {"dopant": "Ti", "codopant": "Sm", "share": 75}, "added_cations_1e14_per_cm2": {"Sm": 5.44, "Ti": 1.81}, "method": "Learned potentials made this structure. NEP89 quenched the two films, and PET-MAD relaxed them, and then, with every mass set to 25 u, melted the middle of the stack at 5000 K, held it at 3200 K for 4.5 ps, cooled it to 1400 K in 9 ps and then to 100 K, and relaxed it. r²SCAN in our DFT code at 500 eV (PAW, Γ point, dipole correction) then relaxed it for up to 12 steps, towards 0.12 eV/Å. Atoms tagged 0 stayed where the potentials put them, and those tagged 2 moved as one body. The undoped stacks' and crystalline oxides' values were calculated beforehand in our DFT code, with the same PAW files. A threshold shift is the vacuum step of a blank, which is the same stack with a layer of HfO₂, less this stack's. The learned potential is poor for open 4f shells, so it melted Y in place of Sm, and only the DFT relaxation tells the two apart. There Sm is trivalent, with its 4f electrons held in the core, so their levels are left out of the gap.", "check_against_measurements": "This method missed its check: for six elements, differences between mean shifts were 0.32 V off, where 0.25 was allowed and predicting no change gives 0.44. That supports a large change's direction, and not its size. The other quantities are unchecked. No measured shift was compared for Sm. Measured with Ti alone, in other stacks: about +0.25 V for 1 nm of its oxide (Maeng et al., Applied Physics Letters 96, 082905, 2010).", "limits": "There is no silicon channel, gate metal or fixed charge, and the layer was put at the interface by hand. The potentials have no explicit long-range electrostatics. PET-MAD's energies favour large dipoles more than r²SCAN's do, so it probably exaggerates differences between layers. The slab's free faces can set its gap. The melt's height is fixed by an assumed volume for each oxide, which the added thickness mostly repeats.", "note": "This is one small glass. Its step scatters from glass to glass by 0.6 to 1.2 V, depending on the layer, so only the mean of many is a prediction. A state's shares are as our DFT code divides it among the atoms, and another division would give other shares.", "caution": "Some of these results are doubtful; see the notes after them.", "zero_of_the_shifts": "The blank only adds HfO₂ to HfO₂, which should shift nothing, yet its vacuum step lies 0.26 ± 0.05 V from that of the stack with no layer, for an unknown cause. So the zero of these shifts is unsure by about that much, and those from the blank were mostly more negative than the measured ones.", "threshold_shift_of_all_cells_V": {"mean": -0.375, "standard_error": 0.073, "cells": 128, "mean_from_the_stack_with_no_layer": -0.11}, "r2SCAN": {"vacuum_step_hafnia_less_silica_eV": -0.807, "slab_gap_eV": 3.601, "highest_filled_state_shares": {"O": 0.95, "Si": 0.0, "Hf": 0.05, "Ti": 0.0, "Sm": 0.0}, "lowest_empty_state_shares": {"O": 0.25, "Si": 0.01, "Hf": 0.04, "Ti": 0.69, "Sm": 0.01}, "threshold_shift_V": -0.559, "largest_force_left_eV_per_angstrom": 0.257, "dopants": {"Sm": {"effective_coordination_number": 5.55, "oxygen_bond_angstrom": 2.347, "share_of_its_oxygens_on_Si": 0.41, "share_of_its_oxygens_on_Hf": 0.78}, "Ti": {"effective_coordination_number": 4.69, "oxygen_bond_angstrom": 1.891, "share_of_its_oxygens_on_Si": 0.33, "share_of_its_oxygens_on_Hf": 0.67}}, "Si_O_Si_bridges": 40, "oxygens_on_one_Si": 16, "O_O_bonds": 0}, "structure_from_the_learned_potentials": {"cell_angstrom": [10.5, 10.5, 29.0], "elements": "O O O O O Si Si O Si Si Si Si O O O O O O Si O O O Si O Si Si O Si Si O O O O O O Si O O O O Si O O O O Si Si Si O O O Si Si Si O O O O O O O Si O O O Si O O Si Si O O Hf O O O Hf Hf O O O O Hf O O Hf O O Hf O Hf O O O Hf O O O O O Hf Hf O O O O O O O Hf O O O O O O O Hf Hf Hf Hf O O O O O Hf O O Hf Hf O O Hf Hf O O Hf Hf O Hf Hf O O O O O O Ti Sm O O O O O O O Sm Sm Sm Ti Sm Sm O O", "tags": "000111011101001011000011101100111010001100010100101011000010011110001111122112112121112111222211122221122222211211121122211122222212112112111221111111111111111111111", "positions_angstrom": [[0.65, 7.372, 8.511], [7.923, 1.244, 8.739], [8.606, 9.774, 5.726], [2.995, 3.936, 16.078], [3.077, 0.073, 10.742], [7.71, 6.762, 9.936], [7.054, 9.508, 6.169], [8.42, 5.509, 10.79], [8.356, 2.773, 9.048], [4.818, 7.002, 14.471], [3.577, 5.791, 7.101], [0.28, 8.59, 15.026], [9.646, 9.429, 8.034], [1.666, 3.479, 5.174], [8.898, 7.884, 10.035], [0.365, 2.667, 7.272], [4.185, 0.517, 15.602], [6.246, 6.959, 10.66], [6.63, 6.561, 6.904], [2.725, 1.775, 6.796], [2.504, 6.864, 6.502], [7.392, 6.573, 8.349], [4.915, 2.388, 13.404], [0.788, 1.26, 11.141], [7.583, 4.185, 11.384], [6.426, 0.661, 8.477], [5.513, 0.532, 9.774], [0.616, 2.867, 10.744], [10.016, 9.482, 6.466], [9.395, 3.806, 5.402], [9.806, 2.929, 9.764], [0.321, 3.41, 12.225], [5.165, 9.952, 12.113], [0.58, 0.2, 6.283], [6.583, 8.202, 16.816], [1.262, 1.297, 7.286], [8.175, 3.65, 7.715], [7.003, 2.709, 5.475], [7.227, 3.304, 10.09], [1.94, 3.542, 10.076], [0.353, 3.848, 6.126], [1.536, 0.612, 8.714], [5.041, 6.431, 7.193], [1.428, 5.891, 10.997], [3.737, 4.37, 6.356], [5.246, 5.995, 11.561], [5.783, 1.675, 5.785], [3.136, 2.977, 5.79], [4.676, 2.08, 11.765], [4.432, 2.27, 5.058], [1.345, 8.876, 16.242], [7.929, 3.869, 6.128], [2.528, 5.112, 10.105], [1.556, 0.126, 10.242], [6.676, 9.743, 7.742], [6.801, 7.912, 5.999], [5.627, 1.62, 7.419], [6.175, 0.134, 5.343], [6.143, 6.171, 15.065], [0.434, 5.36, 6.742], [0.163, 8.031, 6.049], [10.2, 8.479, 9.24], [0.647, 9.277, 10.307], [6.235, 4.795, 12.058], [0.115, 9.908, 14.129], [0.928, 6.899, 6.955], [2.892, 5.455, 8.533], [7.207, 5.324, 6.018], [4.598, 0.58, 11.105], [2.354, 3.156, 14.778], [4.014, 5.32, 10.785], [1.342, 1.949, 15.285], [1.46, 0.134, 19.712], [1.583, 0.035, 21.93], [10.327, 8.14, 23.94], [7.324, 9.337, 19.515], [6.716, 7.623, 18.72], [3.33, 1.452, 22.413], [8.49, 6.626, 18.318], [10.392, 1.305, 20.355], [6.831, 0.082, 23.884], [5.352, 3.67, 14.361], [10.328, 6.7, 22.416], [3.402, 0.745, 20.151], [3.688, 6.353, 15.433], [8.657, 5.234, 19.792], [5.078, 7.815, 22.126], [4.942, 8.499, 19.468], [3.379, 7.599, 18.528], [3.309, 2.36, 13.775], [5.079, 9.288, 23.515], [8.59, 5.286, 21.93], [3.329, 0.082, 23.886], [8.576, 7.812, 22.128], [1.52, 5.09, 19.794], [2.883, 3.795, 19.814], [10.358, 6.531, 20.258], [6.825, 8.141, 23.942], [5.079, 2.566, 22.123], [6.831, 5.331, 23.885], [5.08, 4.037, 23.513], [6.73, 2.527, 18.088], [7.492, 8.71, 13.441], [10.332, 5.331, 23.89], [3.33, 5.333, 23.888], [3.33, 8.142, 23.94], [8.59, 0.035, 21.93], [1.582, 5.285, 21.931], [10.332, 0.08, 23.888], [7.744, 7.598, 15.045], [10.065, 9.7, 18.994], [8.58, 2.563, 22.128], [3.234, 6.432, 20.228], [9.177, 2.552, 15.179], [6.922, 3.865, 16.585], [1.579, 7.813, 22.129], [6.835, 6.37, 20.324], [2.464, 0.056, 16.403], [3.328, 6.702, 22.415], [6.827, 6.702, 22.416], [1.58, 9.288, 23.515], [5.024, 8.604, 14.666], [1.817, 6.302, 17.891], [1.566, 1.046, 17.876], [5.084, 0.039, 21.93], [10.331, 2.891, 23.937], [8.58, 9.286, 23.515], [6.828, 2.892, 23.939], [1.582, 2.563, 22.126], [1.582, 4.037, 23.515], [8.65, 0.378, 19.726], [3.332, 2.891, 23.939], [1.887, 8.734, 19.23], [1.646, 5.734, 15.807], [6.829, 1.453, 22.414], [0.157, 4.738, 16.441], [8.693, 6.036, 14.141], [8.583, 4.037, 23.514], [5.235, 10.45, 19.815], [6.746, 1.316, 20.246], [4.979, 4.644, 16.392], [10.331, 1.45, 22.413], [5.081, 5.288, 21.929], [4.963, 6.123, 17.973], [7.155, 3.894, 19.462], [0.845, 7.134, 14.41], [5.736, 0.621, 17.93], [4.885, 3.39, 17.958], [5.48, 9.929, 16.454], [10.341, 2.728, 17.128], [8.323, 3.384, 12.545], [6.117, 1.333, 13.664], [1.608, 4.484, 14.13], [8.592, 1.653, 18.13], [3.723, 9.231, 17.288], [4.668, 6.736, 12.88], [9.469, 8.168, 15.945], [4.868, 4.696, 19.79], [0.15, 5.575, 12.718], [10.178, 1.598, 13.639], [6.136, 9.922, 13.67], [7.659, 4.082, 14.523], [10.43, 7.783, 18.237], [6.866, 10.287, 15.43], [10.284, 4.121, 19.157]]}, "structure_after_r2SCAN": {"cell_angstrom": [10.5, 10.5, 29.0], "elements": "O O O O O Si Si O Si Si Si Si O O O O O O Si O O O Si O Si Si O Si Si O O O O O O Si O O O O Si O O O O Si Si Si O O O Si Si Si O O O O O O O Si O O O Si O O Si Si O O Hf O O O Hf Hf O O O O Hf O O Hf O O Hf O Hf O O O Hf O O O O O Hf Hf O O O O O O O Hf O O O O O O O Hf Hf Hf Hf O O O O O Hf O O Hf Hf O O Hf Hf O O Hf Hf O Hf Hf O O O O O O Ti Sm O O O O O O O Sm Sm Sm Ti Sm Sm O O", "tags": "000111011101001011000011101100111010001100010100101011000010011110001111122112112121112111222211122221122222211211121122211122222212112112111221111111111111111111111", "positions_angstrom": [[0.65, 7.372, 8.511], [7.923, 1.244, 8.739], [8.606, 9.774, 5.726], [2.869, 4.145, 16.015], [3.096, 0.078, 10.725], [7.701, 6.832, 9.91], [7.054, 9.508, 6.169], [8.419, 5.562, 10.687], [8.378, 2.766, 9.044], [4.83, 7.124, 14.403], [3.577, 5.791, 7.101], [0.262, 8.546, 15.057], [9.646, 9.429, 8.034], [1.666, 3.479, 5.174], [8.891, 7.942, 10.034], [0.365, 2.667, 7.272], [3.92, 0.461, 15.383], [6.242, 7.011, 10.64], [6.63, 6.561, 6.904], [2.725, 1.775, 6.796], [2.504, 6.864, 6.502], [7.392, 6.573, 8.349], [4.8, 2.661, 13.284], [0.787, 1.239, 11.104], [7.616, 4.258, 11.317], [6.426, 0.661, 8.477], [5.52, 0.572, 9.785], [0.662, 2.849, 10.72], [10.016, 9.482, 6.466], [9.395, 3.806, 5.402], [9.828, 2.93, 9.757], [0.427, 3.39, 12.203], [5.165, 10.199, 12.203], [0.58, 0.2, 6.283], [6.536, 8.468, 16.759], [1.262, 1.297, 7.286], [8.175, 3.65, 7.715], [7.003, 2.709, 5.475], [7.253, 3.29, 10.099], [1.98, 3.512, 10.034], [0.353, 3.848, 6.126], [1.536, 0.612, 8.714], [5.041, 6.431, 7.193], [1.391, 5.89, 10.887], [3.737, 4.37, 6.356], [5.24, 6.032, 11.524], [5.783, 1.675, 5.785], [3.136, 2.977, 5.79], [4.556, 2.234, 11.669], [4.432, 2.27, 5.058], [1.296, 8.355, 16.334], [7.929, 3.869, 6.128], [2.528, 5.096, 10.085], [1.577, 0.116, 10.232], [6.676, 9.743, 7.742], [6.801, 7.912, 5.999], [5.627, 1.62, 7.419], [6.175, 0.134, 5.343], [6.098, 6.303, 15.088], [0.434, 5.36, 6.742], [0.163, 8.031, 6.049], [10.214, 8.488, 9.235], [0.677, 9.261, 10.304], [6.255, 4.828, 12.004], [0.638, 10.064, 14.574], [0.928, 6.899, 6.955], [2.892, 5.455, 8.533], [7.207, 5.324, 6.018], [4.573, 0.696, 11.099], [2.263, 3.355, 14.701], [4.008, 5.329, 10.781], [1.237, 2.184, 15.205], [1.312, 0.193, 19.602], [1.428, 0.089, 21.863], [10.172, 8.194, 23.874], [7.128, 9.407, 19.467], [6.532, 7.694, 18.623], [3.175, 1.506, 22.347], [8.256, 6.624, 18.209], [10.249, 1.371, 20.263], [6.676, 0.136, 23.818], [5.149, 3.964, 14.251], [10.173, 6.754, 22.35], [3.235, 0.804, 20.083], [3.612, 6.6, 15.314], [8.469, 5.29, 19.725], [4.924, 7.869, 22.06], [4.755, 8.574, 19.355], [3.196, 7.663, 18.44], [3.222, 2.529, 13.71], [4.924, 9.342, 23.448], [8.435, 5.34, 21.864], [3.174, 0.136, 23.82], [8.421, 7.866, 22.062], [1.388, 5.144, 19.74], [2.685, 3.794, 19.725], [10.176, 6.57, 20.204], [6.67, 8.195, 23.876], [4.924, 2.62, 22.056], [6.676, 5.385, 23.819], [4.925, 4.091, 23.447], [6.575, 2.549, 17.968], [7.738, 9.409, 13.523], [10.177, 5.385, 23.824], [3.175, 5.387, 23.821], [3.175, 8.196, 23.874], [8.436, 0.089, 21.864], [1.427, 5.339, 21.864], [10.177, 0.134, 23.821], [7.591, 7.916, 14.905], [9.903, 9.743, 18.947], [8.425, 2.617, 22.061], [3.09, 6.485, 20.167], [9.068, 2.723, 15.123], [6.777, 3.918, 16.498], [1.424, 7.867, 22.063], [6.686, 6.45, 20.254], [2.197, -0.075, 16.134], [3.173, 6.756, 22.349], [6.672, 6.756, 22.35], [1.425, 9.341, 23.449], [5.347, 8.67, 14.502], [1.77, 6.225, 17.895], [1.394, 0.903, 17.664], [4.929, 0.093, 21.863], [10.176, 2.944, 23.871], [8.425, 9.34, 23.449], [6.673, 2.946, 23.873], [1.427, 2.617, 22.06], [1.427, 4.09, 23.448], [8.498, 0.433, 19.652], [3.177, 2.945, 23.873], [1.753, 8.786, 19.191], [1.558, 5.95, 15.744], [6.674, 1.507, 22.348], [-0.037, 5.059, 16.289], [8.461, 6.409, 13.91], [8.428, 4.091, 23.448], [5.08, 10.502, 19.773], [6.587, 1.384, 20.167], [4.868, 4.773, 16.329], [10.176, 1.504, 22.347], [4.926, 5.342, 21.862], [4.883, 6.246, 17.878], [7.027, 3.931, 19.329], [0.691, 7.242, 14.187], [5.441, 0.714, 17.885], [4.734, 3.452, 17.812], [5.252, 10.051, 16.412], [10.246, 2.893, 17.079], [8.492, 3.635, 12.484], [6.151, 1.778, 13.54], [1.55, 4.686, 14.055], [8.43, 1.685, 18.034], [3.551, 9.217, 17.094], [4.688, 6.803, 12.822], [9.324, 8.401, 15.798], [4.729, 4.73, 19.717], [-0.008, 5.628, 12.596], [10.114, 1.704, 13.613], [6.215, 10.378, 13.704], [7.521, 4.326, 14.437], [10.252, 7.758, 18.165], [6.596, 10.776, 15.504], [10.123, 4.23, 19.053]]}, "notes_on_the_results": {"known_limit": "Where our DFT code holds a lanthanide's 4f shell in the core, it uses pslibrary's PAW files with an added f projector. That projector was set by agreement with VASP, so a repeat in VASP isn't wholly independent. "}, "run_times": ["melt and quench of 2 cells with the learned potential PET-MAD, 64 runs (165 atoms): 2,816 to 5,030 s each on 4 vCPUs (AMD EPYC, Intel Xeon).", "r²SCAN relaxation in our DFT code, 128 runs (165 atoms): 167 to 1,316 s each on 16 vCPUs (AMD EPYC, Intel Xeon).", "HSE06 single point in our DFT code, 4 runs (165 atoms): 504 to 948 s each on 16 vCPUs (AMD EPYC, Intel Xeon)."]}